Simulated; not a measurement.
{"material": "amorphous Sn₆₀In₄₀ oxide", "nominal_atomic_percent": {"In": 14.29, "O": 64.29, "Sn": 21.43}, "how_its_cells_were_made": "The learned potential PET-MAD-S 1.6 cooled 6 melts of about 98 atoms (starting temperature 3300 to 3700 K) at 73 to 240 K/ps, with its pressure corrected to DFT's, to 45% of their starting temperature, and then to 300 K in a few ps. VASP, in r²SCAN+rVV10 without spin, then relaxed each glass's atoms and volume at 0 K. Springs kept the hot anions from pairing. So fast a quench leaves more disorder than a real glass has, and the composition may really crystallise or unmix.", "cell": "Number 1 of 6. One cell's values scatter about the glass's.", "atoms_in_the_cell": {"In": 14, "O": 63, "Sn": 21}, "structure": {"method": "A learned potential's quench, last relaxed in r²SCAN+rVV10 by our DFT code.", "cubic_cell_side_angstrom": 10.861, "positions_angstrom": {"In": [[1.33, 5.6, 6.71], [4.52, 9.93, 10.55], [10.6, 5.93, 9.94], [4.3, 9.79, 3.27], [1.26, 8.37, 4.76], [1.89, 3.28, 9.97], [4.51, 6.0, 7.81], [3.93, 6.28, 0.05], [4.96, 3.66, 2.27], [2.15, 1.06, 7.57], [9.42, 5.58, 4.78], [7.34, 0.64, 9.06], [6.45, 3.8, 4.88], [7.44, 10.27, 1.01]], "O": [[3.07, 10.7, 1.1], [3.45, 5.46, 1.96], [2.32, 9.17, 3.18], [4.16, 3.7, 4.23], [2.62, 8.42, 6.52], [0.24, 10.49, 1.63], [8.79, 5.9, 0.5], [8.07, 6.99, 3.45], [3.54, 9.89, 8.68], [0.77, 4.31, 8.3], [3.49, 8.25, 0.59], [3.29, 5.66, 6.16], [9.19, 4.31, 9.17], [1.06, 9.54, 10.22], [1.66, 3.51, 2.92], [8.79, 9.34, 7.03], [2.46, 2.7, 6.11], [1.18, 4.92, 0.18], [5.87, 4.74, 6.69], [6.81, 5.71, 9.36], [8.89, 0.16, 10.46], [0.8, 10.23, 7.75], [6.02, 3.89, 0.54], [8.43, 8.42, 0.99], [5.96, 6.75, 0.81], [3.02, 6.99, 9.06], [10.3, 8.6, 3.34], [0.26, 10.24, 5.07], [5.75, 5.41, 3.48], [5.77, 0.87, 10.53], [0.63, 7.27, 1.14], [8.43, 6.14, 6.65], [5.98, 9.28, 2.16], [0.48, 1.77, 9.05], [10.34, 5.54, 2.84], [0.14, 1.75, 6.38], [8.34, 4.03, 4.04], [3.52, 0.2, 6.22], [0.15, 4.35, 5.52], [1.89, 6.36, 3.93], [6.54, 9.25, 10.12], [3.65, 2.78, 0.85], [9.09, 7.41, 9.27], [3.32, 2.03, 9.06], [4.06, 4.61, 9.53], [5.77, 1.96, 5.7], [1.96, 1.17, 3.93], [6.18, 10.68, 7.54], [5.55, 9.79, 5.06], [6.53, 2.51, 3.08], [8.89, 2.9, 0.9], [0.52, 7.11, 8.26], [4.6, 7.66, 3.86], [8.37, 0.4, 2.52], [10.26, 1.85, 3.51], [8.55, 3.45, 6.65], [6.84, 2.95, 9.09], [1.09, 1.91, 0.61], [4.31, 1.06, 3.14], [5.48, 7.77, 7.46], [8.65, 0.37, 5.12], [10.76, 7.07, 5.76], [8.97, 1.15, 7.91]], "Sn": [[9.55, 7.61, 7.34], [10.04, 10.83, 6.65], [8.48, 2.47, 2.78], [10.85, 0.45, 10.59], [4.96, 2.77, 10.02], [1.37, 5.36, 2.18], [2.48, 1.57, 2.01], [7.84, 4.18, 10.73], [6.24, 7.29, 2.75], [10.07, 10.62, 3.4], [6.82, 0.28, 5.73], [10.1, 2.93, 7.8], [1.73, 9.05, 1.26], [7.51, 4.68, 7.77], [0.87, 2.71, 4.67], [9.58, 7.23, 2.08], [1.92, 8.63, 8.49], [3.81, 5.81, 4.2], [3.83, 1.78, 4.98], [7.42, 7.42, 10.37], [4.53, 9.38, 6.88]]}}, "density": {"method": "The volume that VASP's r²SCAN+rVV10 gave after the learned potential's quench.", "known_error": "It was 4% from the measured density (root mean square) in 45 oxide glasses and dense films.", "g_per_cm3": 6.62}, "thermal_conductivity": {"method": "Calculated by the harmonic theory of Allen and Feldman, in r²SCAN+rVV10 without spin, by our plane-wave PAW DFT code. That relaxed the cell's atoms again at its volume, to 0.003 eV/Å, and found its force constants by perturbation theory, at 500 eV and Γ. They were interpolated to 4×4×4 wavevectors, with the long-ranged forces of the Born charges. A mode's diffusivity sums its couplings to the others by the heat flux, and we gave that sum's delta function a Gaussian's standard deviation of 1 meV, which is four spacings of the lower half of the modes. The modes have Bose–Einstein statistics, and the structure is frozen at every temperature. Anharmonicity, the long free paths of sound waves, any electrons' heat and a film's interfaces are left out.", "known_error": "It usually reads low, and it failed its check on films. For about 55 bulk oxide glasses at room temperature, it gave a median 0.8 of the measured value, and 0.65 to 1.1 for eight in ten. About a quarter of those were measured as diffusivities, which we multiplied by our own heat capacities. For 19 oxide and nitride films the median was 0.8 too, but that range was 0.5 to 1.6, and it predicted the changes between one laboratory's films no better than assuming none. In–Zn and In–Ga–Zn oxides read 0.45 to 0.75, and no oxide of Hf or Zr could be checked. Other temperatures are nearly unchecked, and the cold values can be much lower still, as Si₃N₄'s was at 100 K.", "at_300_k_w_per_m_k": 0.789, "along_x_y_and_z_at_300_k_w_per_m_k": [0.793, 0.764, 0.81], "by_temperature_w_per_m_k": {"100 K": 0.436, "150 K": 0.576, "200 K": 0.673, "250 K": 0.741, "300 K": 0.789, "400 K": 0.848, "500 K": 0.88, "600 K": 0.899}}, "dielectric_response": {"method": "Perturbation theory in r²SCAN+rVV10 by our DFT code, on a shifted 2×2×2 mesh, with the ions' part from the harmonic modes at Γ. One soft mode can dominate that part in a cell.", "known_error": "These weren't themselves checked against measurements. In 356 oxide cells both constants were a median 2% above those of a method in VASP, whose static constant erred by about 25% against measured oxides. That one was 1.6 to 1.8 times too high for five of nine films with much La or Zr, and only 0.4 to 0.6 of the four highest measured constants, those of Nb₂O₅, SrTa₂O₆, LaLuO₃ and a bismuth borate.", "electronic_dielectric_constant": 4.33, "static_dielectric_constant": 15.0, "mean_born_charges_e": {"In": 3.4, "O": -2.1, "Sn": 4.03}}, "notes_on_the_results": {"remarks": ["1 of the 6 melts showed Bragg peaks at first, and ended amorphous only when cooled again, faster."]}, "run_times": ["r²SCAN+rVV10 relaxation, perturbation theory with a field and Allen–Feldman sums in our DFT code (98 atoms): 684 s on 16 vCPUs (AMD EPYC)."]}